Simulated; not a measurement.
{"formula": "CrRh2Al8", "space_group": "Immm", "property": "relaxed structure and formation energy", "method": {"name": "r²SCAN", "program": "dft", "known_error": "On magnetic metals in our tests, it missed measured formation enthalpies by 0.08 eV per atom and volumes by 2% on average. Its competing phases and elements may have used any of our builds. Put on one zero, their energies agreed within 0.13 meV per atom in nine of ten, but about one magnetic run in fifty ended in another state."}, "notes": ["A learned potential took the relaxation's first steps, and DFT finished it. No distortion of lower symmetry was looked for, except any that an order of spins or orbitals brings, so the crystal may be unstable against one.", "The hull is built from a list of measured and predicted phases of these elements, in the same method. Most of those were relaxed by a learned potential and then loosely by DFT, which in a few left the potential's cell as it was.", "In our tests the cohesive energies of 22 transition metals missed by 0.4 eV per atom on average, and a compound carries its elements' errors in proportion.", "The states at the Fermi level are averaged over about 0.1 eV.", "A label such as Al1 counts that element's sites, in the structure's order.", "The formation energy is relative to antiferromagnetic bcc Cr, fcc Rh and fcc Al.", "Our list of phases has no other structure of this formula, so none was compared.", "r²SCAN puts the magnetic metals Cr, Fe and Co too low in energy beside many of their compounds, so one that has been made can seem unstable, most of all where that element is among its competing phases. In our tests, the formation energies of CoSb, Co₂P, Zr₂Co, HfCo₂, FeGe, FeSi and Cr₃Si lay about 0.1 to 0.2 eV per atom above measured ones, but those of Pt's alloys with Cr or Fe (CrPt₃, FePt, FePt₃ and Fe₃Pt) lay about as far below.", "r²SCAN can give a metal moments that are too large, or that the real one lacks, and can choose the wrong order."], "structure": {"cell": {"a": 4.004, "b": 7.384, "c": 10.94}, "sites": [["Cr", "2a", 0, 0, 0], ["Rh", "4i", 0, 0, 0.2991], ["Al", "4h", 0, 0.1904, 0.5], ["Al", "4j", 0.5, 0, 0.1449], ["Al", "8l", 0, 0.2767, 0.1585]], "relaxed_in": "r²SCAN", "before_relaxation": {"source": "a calculated one from the Alexandria database", "space_group": "Immm", "cell": {"a": 4.033, "b": 7.455, "c": 10.935}, "sites": [["Cr", "2a", 0, 0, 0], ["Rh", "4i", 0, 0, 0.2982], ["Al", "4h", 0, 0.1889, 0.5], ["Al", "4j", 0.5, 0, 0.1437], ["Al", "8l", 0, 0.2766, 0.1575]]}}, "values": {"formation_energy_eV_per_atom": -0.543, "energy_above_hull_meV_per_atom": 37, "cohesive_energy_eV_per_atom": 4.46, "band_gap_eV": 0.0, "states_at_fermi_level_per_eV_per_atom": 0.17, "unenhanced_sommerfeld_coefficient_mJ_per_K2_per_mol_of_atoms": 0.4, "density_g_per_cm3": 4.86, "volume_Å3_per_atom": 14.7, "magnetic_order": "antiferromagnetic", "kind_of_order_is_decided_in_this_method": true, "net_moment_μB_per_formula_unit": 0.0, "dimensions_of_bonding": 3, "is_polar": false, "nearest_neighbours_Å": {"Cr–Al": 2.55, "Rh–Al": 2.56}, "neighbours": {"Cr": "12 Al (4 at 2.55, 4 at 2.68 and 4 at 3.04 Å)", "Rh": "10 Al at 2.56 to 2.63 Å", "Al1": "2 Rh at 2.61 Å, 7 Al (4 at 2.66, 2 at 2.78 and 1 at 2.81 Å) and 2 Cr at 3.04 Å", "Al2": "2 Cr at 2.55 Å, 2 Rh at 2.62 Å and 8 Al (2 at 2.71, 2 at 2.78 and 4 at 2.86 Å)", "Al3": "3 Rh (1 at 2.56 and 2 at 2.63 Å), 8 Al (7 at 2.66 to 2.86 and 1 at 3.30 Å) and 1 Cr at 2.68 Å"}, "shortest_distances_of_other_pairs_Å": {"Cr–Rh": 3.27}, "lowest_mixture_of_other_formulas": [{"formula": "Rh2Al5", "space_group": "P6_3/mmc", "share_of_atoms": 0.636, "formation_energy_eV_per_atom": -0.797, "structure_is_from": "the Materials Project"}, {"formula": "CrAl3", "space_group": "I4/mmm", "share_of_atoms": 0.364, "formation_energy_eV_per_atom": -0.201, "structure_is_from": "the Materials Project"}], "energy_above_that_mixture_meV_per_atom": 37}, "run_times": {"relaxation_and_ground_state": ["The learned potential PET-OMat, first guess at the structure, which DFT may not use (11 atoms): 8 s on 4 vCPUs (AMD EPYC).", "r²SCAN single point, 5 runs (11 atoms): from 8 s (72 k-points, spin-polarised) to 11 s (288 k-points, spin-polarised, light settings) on 4 vCPUs (AMD EPYC), summing to 47 s.", "r²SCAN single point, 14 runs (spin-polarised): from 7 s (11 atoms, 288 k-points, light settings) to 16 s (22 atoms, 270 k-points) on 16 vCPUs (AMD EPYC), summing to 2.8 min.", "r²SCAN relaxation, 7 runs (spin-polarised): from 12 s (11 atoms, 288 k-points, 5 steps) to 28 s (22 atoms, 270 k-points, 5 steps) on 16 vCPUs (AMD EPYC), summing to 2.3 min.", "r²SCAN single point (22 atoms, 144 k-points, spin-polarised, light settings): 20 s on 16 vCPUs (AMD EPYC).", "r²SCAN single point with band energies (22 atoms, 270 k-points, bands at 150 k-points, spin-polarised): 29 s on 16 vCPUs (AMD EPYC).", "Together these used 98 vCPU-minutes."]}}